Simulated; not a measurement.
{"formula": "Ba3Y4O9", "space_group": "R32", "property": "spin–orbit splittings at the band edges", "method": {"name": "r²SCAN with spin–orbit coupling", "program": "dft", "known_error": "In our tests on 11 semiconductors with no atom heavier than tellurium, r²SCAN's split-off energies were typically 5% under the measured ones (in Carrier and Wei, arXiv:cond-mat/0403409), while its gaps are usually too narrow, and its spin splittings have had only one test against measurement (Sakano et al., arXiv:1205.3005)."}, "notes": ["The bands, and so the gap, were made self-consistent with spin–orbit coupling, with no atom moved.", "The remaining notes are on the crystal's structure and ground state.", "The gap in r²SCAN is typically 20 to 30% too narrow, by our tests."], "values": {"r²SCAN_gap_without_the_coupling_eV": 3.88, "r²SCAN_gap_with_the_coupling_eV": 3.88, "valence_top_at": "Γ", "conduction_bottom_at": "Γ", "valence_spin_splitting_meV": 0, "valence_spin_splitting_coefficient_α_eV_Å": "under 0.05", "conduction_spin_splitting_meV": 0, "conduction_spin_splitting_coefficient_α_eV_Å": "under 0.05"}, "measured": ["Measured on Ba3Y4O9 (R3): band gap 5.59 eV (powder, diffuse reflectance)."], "structure": {"cell": {"a": 6.096, "c": 25.438}, "sites": [["Ba", "3a", 0, 0, 0], ["Ba", "6c", 0, 0, 0.4169], ["Y", "6c", 0, 0, 0.1565], ["Y", "6c", 0, 0, 0.2819], ["O", "9d", 0.4357, 0, 0], ["O", "18f", 0.0138, 0.5694, 0.4437]], "relaxed_in": "r²SCAN", "starting_structure": "a calculated one from the Materials Project"}, "ground_state": {"method": "r²SCAN", "program": "dft", "energy_above_hull_meV_per_atom": 24, "magnetic_order": "none"}, "notes_on_the_results": {"notes": ["Without the coupling, neither edge is a threefold level that lies clear of the other bands, so no split-off energy is given.", "Spins at the valence edge: the band's two branches lie within 1 meV of each other. Near Γ they have no splitting that is linear in k, or one with a coefficient under 0.05 eV Å.", "Spins at the conduction edge: the band's two branches lie within 1 meV of each other. Near Γ they have no splitting that is linear in k, or one with a coefficient under 0.05 eV Å.", "The remaining notes are on the crystal's structure and ground state.", "The crystal's relaxation began in space group R3 with 16 atoms in the primitive cell, and ended within 0.03 Å of the higher symmetry of space group R32."]}, "run_times": {"this_property": ["r²SCAN+SOC single point with band energies (16 atoms, 32 k-points, with a search for the band edges): 3.0 min on 16 vCPUs (AMD EPYC)."]}}